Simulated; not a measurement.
{"formula": "ScWMo2", "space_group": "Imm2", "property": "electric field gradients and quadrupole couplings", "method": {"name": "r²SCAN", "program": "dft", "known_error": "In our tests on 74 crystals, 83 quadrupole couplings of various elements lay typically 10% from the measured ones, and within 25% four times in five, though small ones can be far off."}, "notes": ["The gradients are for atoms at rest. Vzz is the tensor's principal value of largest size. A coupling is the size of eQVzz/h, for the isotope's tabulated quadrupole moment Q (Stone, IAEA, INDC(NDS)-0833, 2021). A site's number counts its element's sites in the structure's order.", "Spin–orbit coupling is left out, which can move the gradients at and beside W. In our tests it moved some heavy elements' by next to nothing, and Bi's in Bi₂Se₃ by over half.", "We haven't compared a gradient at W with measurement, so the known error doesn't cover it."], "caution": "Some of these results are doubtful; see the notes after them.", "structure": {"cell": {"a": 3.166, "b": 4.586, "c": 9.179}, "sites": [["Sc", "2a", 0, 0, 0], ["W", "2b", 0, 0.5, 0.2335], ["Mo", "2a", 0, 0, 0.4965], ["Mo", "2b", 0, 0.5, 0.7616]], "relaxed_in": "r²SCAN", "starting_structure": "a calculated one from the Alexandria database"}, "values": {"sites": {"Sc": {"Vzz_1e21_V_per_m2": 1.73, "asymmetry": 0.16, "Vzz_axis": "along a", "isotope": "45Sc", "quadrupole_coupling_size_MHz": 9.2, "highest_NQR_line_MHz": 1.97}, "W": {"Vzz_1e21_V_per_m2": 13.5, "asymmetry": 0.2}, "Mo1": {"Vzz_1e21_V_per_m2": 9.05, "asymmetry": 0.96, "isotope": "95Mo", "quadrupole_coupling_size_MHz": 4.81, "highest_NQR_line_MHz": 1.28}, "Mo2": {"Vzz_1e21_V_per_m2": 7.04, "asymmetry": 0.55, "isotope": "95Mo", "quadrupole_coupling_size_MHz": 3.74, "highest_NQR_line_MHz": 1.07}}}, "ground_state": {"method": "r²SCAN", "program": "dft", "energy_above_hull_meV_per_atom": 122, "magnetic_order": "none"}, "notes_on_the_results": {"notes": ["At W, Mo1 and Mo2, a coarser mesh of k-points may change the gradient by up to a quarter, or by 0.04 × 10²¹ V/m² where it is small.", "Where the asymmetry is near 1, Vzz's sign and axis say little."]}, "run_times": {"this_property": ["r²SCAN single point with electric field gradients, 2 runs (4 atoms): 26 s (15,552 k-points) and 33 s (6,000 k-points) on 16 vCPUs."]}}